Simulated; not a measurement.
{"series": "Pt(CH3)(CO)2* → Pt(CH3)(CO)* + CO*, on the clean faces of conductors", "what_changes": "the face", "about": "These values are gathered from the members' own records, and the series may have further members that aren't given here. A pair of members is compared in the methods that have both. The methods disagree on it if two put it in opposite orders, each by more than any stated margin, and it's otherwise too close to tell if one is within that margin. Signs are counted likewise. A percentage is null where the mean size is within the margin. Agreement between methods doesn't show that they're right.", "quantities": [{"quantity": "the reaction's energy, in eV", "methods_and_checks": ["Plane-wave PAW DFT. rev-vdW-DF2 made the structures and vibrations, from starts that learned potentials proposed, and r²SCAN+rVV10, optB88-vdW and RPBE are single points on those structures. optB88-vdW is close kin to rev-vdW-DF2, so their agreement shows little, and RPBE has no dispersion, so it binds large fragments too weakly. A star marks what is adsorbed. Each fragment is alone in its cell on a clean face, where a film that grows is crowded and rough. Energies are electronic, with no zero-point energy unless they say so. Against 9 binding energies of H, O and small molecules on Ru, Rh and Ir, derived from measurements, the mean absolute error was 0.33 eV (29% of the mean size) in rev-vdW-DF2, 0.49 (43%) in r²SCAN+rVV10, 0.33 (29%) in optB88-vdW and 0.29 (25%) in RPBE. In rev-vdW-DF2, all of them were too strong. RPBE's error is mostly that of NH₃ and two alkanes, which it binds too weakly or not at all. In rev-vdW-DF2, 7 differences between them of over 0.2 eV (0.61 on average) were 25% off, and 100% had the right sign. So rev-vdW-DF2 missed our pass mark (0.2 eV and 25%, with differences under 50% off and 85% right in sign). Trends between faces are barely tested. No measured case had a halogen, a precursor or a large ligand, or was on Mo or a compound. In all 26 whole reactions that were checked against tabulated enthalpies (of metal halides, carbonyls and RuO₄), all four methods put the way from the gaseous precursor to the film too far uphill, by a mean 1.6 to 1.9 eV a molecule (47% to 57% of the mean size). Their spread doesn't show this error, and how it's shared among the steps is unknown."], "members": [{"member": "Pt(111)", "note": "Pt(CH3)(CO)2* has a ligand that touches its Pt only by another atom than the usual C, which is 2.75 Å away.", "rev-vdW-DF2": -0.32, "r²SCAN+rVV10": -0.32, "optB88-vdW": -0.3, "RPBE": -0.37}, {"member": "PtSi(011)", "note": "Pt(CH3)(CO)* has a pose 0.21 eV lower in rev-vdW-DF2 that counts as broken, though its Pt–C distance is only 2.67 Å, so its energy depends on where a bond is taken to end.", "rev-vdW-DF2": -0.14, "r²SCAN+rVV10": -0.27, "optB88-vdW": -0.07, "RPBE": -0.17}], "agreement": {"margin": 0.05, "all methods but RPBE": {"on_each_member's_sign": {"agree": 2, "disagree": 0}, "on_each_pair's_order": {"agree": 0, "disagree": 0, "too_close_to_tell": 1}}, "all methods": {"on_each_member's_sign": {"agree": 2, "disagree": 0}, "on_each_pair's_order": {"agree": 0, "disagree": 0, "too_close_to_tell": 1}}, "r²SCAN+rVV10 against rev-vdW-DF2": {"on_each_member's_sign": {"agree": 2, "disagree": 0}, "on_each_pair's_order": {"agree": 0, "disagree": 0, "too_close_to_tell": 1}, "mean_difference": -0.065, "mean_absolute_difference_as_percent_of_the_mean_size": 28.3, "mean_absolute_difference_in_changes_between_members_as_percent_of_their_mean_size": 72.2}, "optB88-vdW against rev-vdW-DF2": {"on_each_member's_sign": {"agree": 2, "disagree": 0}, "on_each_pair's_order": {"agree": 1, "disagree": 0}, "mean_difference": 0.045, "mean_absolute_difference_as_percent_of_the_mean_size": 19.6, "mean_absolute_difference_in_changes_between_members_as_percent_of_their_mean_size": 27.8}, "RPBE against rev-vdW-DF2": {"on_each_member's_sign": {"agree": 2, "disagree": 0}, "on_each_pair's_order": {"agree": 1, "disagree": 0}, "mean_difference": -0.04, "mean_absolute_difference_as_percent_of_the_mean_size": 17.4, "mean_absolute_difference_in_changes_between_members_as_percent_of_their_mean_size": 11.1}}}, {"quantity": "the barrier, as the rise from the reactants to the highest of them, the top and the products, in eV", "methods_and_checks": ["Plane-wave PAW DFT. rev-vdW-DF2 made the structures and vibrations, from starts that learned potentials proposed, and r²SCAN+rVV10, optB88-vdW and RPBE are single points on those structures. optB88-vdW is close kin to rev-vdW-DF2, so their agreement shows little, and RPBE has no dispersion, so it binds large fragments too weakly. A star marks what is adsorbed. Each fragment is alone in its cell on a clean face, where a film that grows is crowded and rough. Energies are electronic, with no zero-point energy unless they say so. Against 15 barriers of small molecules on Ru, Rh, Ir and NiAl, derived from measurements (three are those of functionals that match molecular beams, one of them RPBE), the mean absolute error was 0.41 eV (46% of the mean size) in rev-vdW-DF2, 0.50 (55%) in r²SCAN+rVV10, 0.35 (39%) in optB88-vdW and 0.16 (18%) in RPBE. On average rev-vdW-DF2 put the 7 from the gas 0.56 eV (77%) too low, the 5 splittings on the surface 0.29 eV (31%) too low and the 3 recombinations 0.28 eV (22%) too high. In rev-vdW-DF2, 29 differences between them of over 0.2 eV (0.87 on average) were 58% off, and 86% had the right sign. So rev-vdW-DF2 missed our pass mark (0.2 eV and 25%, with differences under 50% off and 85% right in sign). RPBE met it. Trends between faces are barely tested. No measured case had a halogen, a precursor or a large ligand, or was on Mo or a silicide. In all 26 whole reactions that were checked against tabulated enthalpies (of metal halides, carbonyls and RuO₄), all four methods put the way from the gaseous precursor to the film too far uphill, by a mean 1.6 to 1.9 eV a molecule (47% to 57% of the mean size). Their spread doesn't show this error, and how it's shared among the steps is unknown."], "members": [{"member": "Pt(111)", "note": "Pt(CH3)(CO)2* has a ligand that touches its Pt only by another atom than the usual C, which is 2.75 Å away.", "rev-vdW-DF2": 0.12, "r²SCAN+rVV10": 0.15, "optB88-vdW": 0.08, "RPBE": 0.04}, {"member": "PtSi(011)", "note": "Pt(CH3)(CO)* has a pose 0.21 eV lower in rev-vdW-DF2 that counts as broken, though its Pt–C distance is only 2.67 Å, so its energy depends on where a bond is taken to end.", "rev-vdW-DF2": 0.27, "r²SCAN+rVV10": 0.27, "optB88-vdW": 0.24, "RPBE": 0.33}], "agreement": {"margin": 0.05, "all methods but RPBE": {"on_each_member's_sign": {"agree": 2, "disagree": 0}, "on_each_pair's_order": {"agree": 1, "disagree": 0}}, "all methods": {"on_each_member's_sign": {"agree": 1, "disagree": 0, "too_close_to_tell": 1}, "on_each_pair's_order": {"agree": 1, "disagree": 0}}, "r²SCAN+rVV10 against rev-vdW-DF2": {"on_each_member's_sign": {"agree": 2, "disagree": 0}, "on_each_pair's_order": {"agree": 1, "disagree": 0}, "mean_difference": 0.015, "mean_absolute_difference_as_percent_of_the_mean_size": 7.7, "mean_absolute_difference_in_changes_between_members_as_percent_of_their_mean_size": 20.0}, "optB88-vdW against rev-vdW-DF2": {"on_each_member's_sign": {"agree": 2, "disagree": 0}, "on_each_pair's_order": {"agree": 1, "disagree": 0}, "mean_difference": -0.035, "mean_absolute_difference_as_percent_of_the_mean_size": 17.9, "mean_absolute_difference_in_changes_between_members_as_percent_of_their_mean_size": 6.7}, "RPBE against rev-vdW-DF2": {"on_each_member's_sign": {"agree": 1, "disagree": 0, "too_close_to_tell": 1}, "on_each_pair's_order": {"agree": 1, "disagree": 0}, "mean_difference": -0.01, "mean_absolute_difference_as_percent_of_the_mean_size": 35.9, "mean_absolute_difference_in_changes_between_members_as_percent_of_their_mean_size": 93.3}}}]}